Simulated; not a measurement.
{"formula": "CsIO3", "space_group": "R3m", "property": "surface energy and band edges", "of": {"face": "(0 2 -2 1)", "terminations": ["half a plane of Cs, with 2 O at 0.27 Å beneath it as cut", "half a plane of Cs, with O at 0.17 Å beneath it as cut"]}, "method": {"name": "r²SCAN on a slab", "program": "dft"}, "notes": ["The cut leaves half of one plane on each side, and a face that ends in a whole plane can have very different values.", "The cut breaks 23.6 Cs–O (3.23 to 3.47 Å) bonds per nm², for the two new faces together.", "The slab's two sides differ, so its energy and stress are their means, and any pair of numbers is in the order of the terminations.", "The slab is bare and stoichiometric. A learned potential (PET-OMat) chose its cut.", "The values leave out spin–orbit coupling.", "The remaining notes are on the crystal's structure and ground state.", "The gap in r²SCAN is typically 20 to 30% too narrow, by our tests.", "With spin–orbit coupling a gap in r²SCAN is usually too narrow, so it needn't be nearer the real one than the gap without."], "caution": "Some of these results are doubtful; see the notes after them.", "structure": {"cell": {"a": 6.632, "c": 8.122}, "sites": [["Cs", "3a", 0, 0, 0], ["I", "3a", 0, 0, 0.4823], ["O", "9b", 0.1399, 0.8601, 0.3787]], "relaxed_in": "r²SCAN", "starting_structure": "a calculated one from the Open Quantum Materials Database", "slab": {"atoms": 80, "thickness_A": 21.7, "surface_cell": {"a": 6.63, "b": 11.49, "gamma": 90.0}}}, "values": {"mean_surface_energy_J_per_m2": null, "ionisation_energy_eV": null, "electron_affinity_eV": null}, "ground_state": {"method": "r²SCAN", "program": "dft", "energy_above_hull_meV_per_atom": 0, "magnetic_order": "none"}, "notes_on_the_results": {"notes": ["Those differ slightly, which adds to the error of any difference between the runs, and can by itself fail a check.", "As cut, the slab has an electric field inside, from a polar cut or from charge that passes between its sides, and it wasn't relaxed. Another termination of this face needn't have one. Such a field tilts a slab's levels, and makes its energy depend on its thickness. So its figures are unreliable, and none is given as a value."], "on_the_method": {"known_error": "None applies, since it gives no value."}}, "run_times": {"this_property": ["The learned potential PET-OMat, first guess at the structure, which DFT may not use (5 atoms): 8 s on 4 vCPUs (AMD EPYC).", "The learned potential PET-OMat, screening and relaxations of candidate slabs, 5 runs (at most 128 atoms): from 44 s (1 face) to 6.6 min (12 faces) on 16 vCPUs (AMD EPYC), summing to 11 min.", "r²SCAN relaxation in a fixed cell, 2 runs (12 k-points, cell with vacuum, 5 steps): 29 s (25 atoms) and 33 s (35 atoms) on 16 vCPUs (Intel Xeon).", "r²SCAN single point, 13 runs: from 20 s (25 atoms, 20 k-points, cell with vacuum) to 7.7 min (80 atoms, 45 k-points, cell with vacuum) on 16 vCPUs (Intel Xeon), summing to 24 min.", "r²SCAN single point, 11 runs: from 10 s (5 atoms, 144 k-points) to 3.0 min (5 atoms, 1,944 k-points) on 4 vCPUs (Intel Xeon), summing to 9.3 min.", "r²SCAN single point with band energies (35 atoms, 20 k-points, bands at 29 k-points, cell with vacuum): 73 s on 16 vCPUs (Intel Xeon).", "r²SCAN single point with band energies, 2 runs (5 atoms, bands at 1 k-point): 6 s (54 k-points) and 8 s (80 k-points) on 4 vCPUs (Intel Xeon).", "HSE06 single point, 2 runs: 6 s (5 atoms, 54 k-points) and 26 s (25 atoms, 6 k-points, cell with vacuum) on 16 vCPUs (Intel Xeon).", "r²SCAN single point, 2 runs (25 atoms, cell with vacuum): 48 s (25 k-points) and 1.8 min (144 k-points) on 16 vCPUs (Intel Xeon).", "Together these used 12 vCPU-hours.", "These runs were for 7 cuts of its faces together."]}}